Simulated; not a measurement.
{"formula": "Zr2MnGa", "space_group": "P4/mmm", "property": "plasma frequency and Fermi velocity", "method": {"name": "r²SCAN", "program": "The DFT code and BoltzTraP2 26.3.1", "known_error": "In our tests on 28 metals, its plasma frequencies missed the measured ones by 13% in the median and were mostly too high, most of all in the magnets Fe and FeSn, at 1.7 and 2.6 times the measured."}, "notes": ["BoltzTraP2 interpolated the bands from 330 irreducible k-points. The sums over the Fermi surface are at 300 K, without spin–orbit coupling. The plasma frequency is Drude's, unscreened. All electrons are taken to have one mean free path λ, which isn't calculated. Correlations that make electrons heavier are left out.", "These are the figures of the magnetic order that is given, and can change much with that order.", "The remaining notes are on the crystal's structure and ground state.", "r²SCAN can give a metal moments that are too large, or that the real one lacks, and can choose the wrong order."], "caution": "The crystal's structure or ground state is in some doubt; see the notes after the results.", "values": {"plasma_frequency_eV": 2.89, "rms_fermi_velocity_1e5_m_per_s": 3.26, "resistivity_times_mean_free_path_1e-16_ohm_m2": 22.2, "lowest_plasma_frequency_eV": 1.62, "highest_plasma_frequency_eV": 3.35, "resistivity_times_mean_free_path_along_best_axis_1e-16_ohm_m2": 16.9, "resistivity_times_mean_free_path_along_worst_axis_1e-16_ohm_m2": 58.6}, "structure": {"cell": {"a": 3.11, "c": 7.83}, "sites": [["Zr", "2g", 0, 0, 0.2522], ["Mn", "1c", 0.5, 0.5, 0], ["Ga", "1d", 0.5, 0.5, 0.5]], "relaxed_in": "r²SCAN", "starting_structure": "a calculated one from the Alexandria database"}, "ground_state": {"method": "r²SCAN", "program": "dft", "energy_above_hull_meV_per_atom": 142, "magnetic_order": "antiferromagnetic"}, "notes_on_the_results": {"notes": ["The plasma frequency is 3.35 eV in the ab plane and 1.62 along c, with a root mean square of 2.89. On their own k-mesh, these sums have 0.57 states per eV and atom at the Fermi level.", "The resistivity times λ is 16.9 × 10⁻¹⁶ Ω m² in the ab plane and 58.6 along c, with a harmonic mean of 22.2.", "The remaining notes are on the crystal's structure and ground state.", "The crystal's relaxation moved far from the starting structure."]}, "run_times": {"this_property": ["r²SCAN single point with band energies, 5 runs (8 atoms, 576 k-points, spin-polarised): from 12 s (bands at 320 k-points) to 25 s (bands at 144 k-points) on 16 vCPUs, summing to 91 s.", "BoltzTraP2, band interpolation and Boltzmann transport, 3 runs (8 atoms, 12 bands): from 5 s (63 irreducible k-points) to 7 s (330 irreducible k-points) on 4 vCPUs (AMD EPYC), summing to 18 s.", "Together these used 25 vCPU-minutes."]}}